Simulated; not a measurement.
{"formula": "Na2AgAsSe4", "space_group": "I-4", "property": "refractive index and optical absorption", "method": {"name": "r²SCAN+rVV10 by independent particles, moved to HSE06's gap, without excitons, local fields, phonons or spin–orbit coupling", "program": "dft", "known_error": "In our tests on 54 crystals with direct gaps over 1.2 eV, it missed the refractive index measured below the gap by 3% on average, while Abbe numbers were about a quarter too high, and absorption near the edge was often only half the measured."}, "notes": ["Local fields, which are strong in a molecule or a molecular ion, would lower the index most along its bonds, and can halve the birefringence.", "The onsets share the error of HSE06's gap. In our tests on 80 compounds of Cu or Ag, HSE06 missed the measured gap by 0.35 eV on average, and was usually too narrow.", "Coordinates of k are in the reciprocal axes of the conventional cell.", "The remaining notes are on the crystal's structure and ground state.", "r²SCAN+rVV10 puts Cu's and Ag's filled d levels too high, so such a compound's gap is typically 0.6 to 1.1 eV too narrow, and can close."], "caution": "The crystal's structure or ground state is in some doubt; see the notes after the results.", "values": {"refractive_index_at_long_wavelengths": 2.6, "electronic_permittivity": 6.75, "refractive_index_at_589_nm": 3.45, "refractive_index_at_589_nm_by_polarisation": {"across c": 3.69, "along c": 2.95}, "birefringence_at_long_wavelengths": 0.224, "birefringence_at_589_nm": 0.734, "abbe_number": null, "onset_of_direct_absorption_at_1_per_μm_eV": 1.42, "onset_above_band_gap_eV": 0.01, "onset_of_direct_absorption_at_10_per_μm_eV": 2.07, "direct_absorption_at_589_nm_per_μm": 17, "efficiency_of_an_ideal_solar_cell_0.5_μm_thick_by_direct_absorption_percent": 32.1}, "structure": {"cell": {"a": 7.428, "c": 7.485}, "sites": [["Na", "2a", 0, 0, 0], ["Na", "2c", 0, 0.5, 0.25], ["Ag", "2b", 0, 0, 0.5], ["As", "2d", 0, 0.5, 0.75], ["Se", "8g", 0.1707, 0.3042, 0.5737]], "relaxed_in": "r²SCAN+rVV10", "starting_structure": "a calculated one from the Alexandria database"}, "ground_state": {"method": "r²SCAN+rVV10", "program": "dft", "energy_above_hull_meV_per_atom": 45, "magnetic_order": "none"}, "notes_on_the_results": {"notes": ["Every transition is moved up by 0.46 eV, which makes the least direct gap 1.41 eV, as in HSE06. That is also its band gap.", "The transition across r²SCAN+rVV10's least direct gap, at the zone-boundary point k = (0, 0, 1), is forbidden or nearly so: its Kane energy 2|p|²/m is under 0.01 eV. The first transition at that point whose mean Kane energy is 1 eV or more lies 2.31 eV higher.", "The polarisations' onsets lie close together: their spread, from where one reaches 1 per μm to where all do, is 0.03 eV.", "Up to 8 eV, the mean ε₂, smoothed by 0.1 eV, has peaks of 4.9 at 2.2 eV, 6.0 at 3.6 eV, 9.4 at 5.3 eV and 6.9 at 7.1 eV.", "Light of 589 nm lies above the direct gap, so the index there is the real part of a complex one, which we haven't tested and which can change fast with the wavelength. The mean index doesn't rise from 656 nm to 486, where it is 3.00 and 2.36, so it has no Abbe number.", "Sunlight (AM1.5G) offers 32.3 mA/cm² above the band gap of 1.41 eV, of which a film 500 nm thick on a mirror, with no reflection at its front, absorbs 31.2. With only the radiative loss of a perfect absorber with that gap, a film's efficiency would be 32.1%.", "The remaining notes are on the crystal's structure and ground state.", "The crystal's relaxation moved far from the starting structure."]}, "run_times": {"this_property": ["HSE06 single point with band energies (8 atoms, 108 k-points, bands at 3 k-points): 48 s on 16 vCPUs (Intel Xeon).", "HSE06 single point (8 atoms, 108 k-points): 29 s on 16 vCPUs (Intel Xeon).", "r²SCAN+rVV10 single point with independent-particle optics (8 atoms, 192 k-points, 96 bands, k·p interpolation between the k-points): 56 s on 4 vCPUs (Intel Xeon).", "r²SCAN+rVV10 single point with independent-particle optics (8 atoms, 192 k-points, 1 k-point for the optics, 13 empty bands): 45 s on 4 vCPUs (Intel Xeon).", "Together these used 27 vCPU-minutes."]}}